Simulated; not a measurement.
{"formula": "Ba6Ge25", "space_group": "P4_132", "property": "sound speeds, the Debye temperature, and rough estimates of the thermal conductivity", "method": {"name": "Christoffel's equation for sound, starting from the crystal as relaxed in LDA", "program": "dft", "in_general": "The elastic constants, from strained cells in the ground state's own method, give the speeds and the Debye temperature. Cahill's model gives the conductivity of a glass, and Slack's formula a rough one for the crystal, with no scattering calculated and the anharmonicity guessed from Poisson's ratio. In our test on 51 measured crystals, with r²SCAN's elastic constants, Slack's was typically off by a factor of 2.6, either way. The ground state's own program gives the stresses. Our own scripts fit the elastic constants to them, and apply the published formulas."}, "structure": {"cell": {"a": 14.341}, "sites": [["Ba", "4a", 0.375, 0.375, 0.375], ["Ba", "8c", 0.0585, 0.0585, 0.0585], ["Ba", "12d", 0.125, 0.1897, 0.4397], ["Ge", "8c", 0.2208, 0.2208, 0.2208], ["Ge", "8c", 0.8255, 0.8255, 0.8255], ["Ge", "12d", 0.125, 0.8299, 0.0799], ["Ge", "24e", -0.0009, 0.2971, 0.0424], ["Ge", "24e", 0.011, 0.376, 0.316], ["Ge", "24e", 0.0851, 0.5839, 0.65]], "relaxed_in": "LDA", "starting_structure": "a measured one from the Crystallography Open Database"}, "values": {"longitudinal_sound_speed_of_a_polycrystal_in_km/s": null, "shear_sound_speed_of_a_polycrystal_in_km/s": null, "Debye_mean_of_the_sound_speeds_in_km/s": null, "highest_sound_speed_in_any_direction_in_km/s": null, "lowest_sound_speed_in_any_direction_in_km/s": null, "acoustic_impedance_of_a_polycrystal_in_MRayl": null, "Debye_temperature_from_the_elastic_constants_in_K": null, "least_lattice_thermal_conductivity_at_300_K_by_Cahill's_model_in_W/(m_K)": null, "lattice_thermal_conductivity_at_300_K_by_Slack's_formula_in_W/(m_K)": null}, "notes_on_the_results": {"notes": ["Sound, from the elastic constants by the DFT code's LDA: not settled, since a strained cell's calculation failed."]}, "run_times": {"this_calculation": ["LDA relaxation in a fixed cell for the elastic constants, unfinished (124 atoms, 5×5×5 k-mesh): 20 h on 32 vCPUs (Intel Xeon)."]}}